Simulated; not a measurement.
{"material": "amorphous SiO₂/largely crystalline HfO₂ with an oxide layer of 75% Yb and 25% Mg", "family": "dipole layers between amorphous silica and largely crystalline hafnia", "design": {"dopant": "Mg", "codopant": "Yb", "share": 75}, "added_cations_1e14_per_cm2": {"Mg": 1.81, "Yb": 5.44}, "method": "Learned potentials made this structure. NEP89 quenched the two films, and PET-MAD relaxed them, and then, with every mass set to 25 u, melted the middle of the stack at 5000 K, held it at 3200 K for 4.5 ps, cooled it to 1400 K in 9 ps and then to 100 K, and relaxed it. r²SCAN in VASP at 420 eV (PAW, Γ point, dipole correction) then relaxed it for up to 12 steps, towards 0.12 eV/Å. Atoms tagged 0 stayed where the potentials put them, and those tagged 2 moved as one body. A threshold shift is the vacuum step of a blank, which is the same stack with a layer of HfO₂, less this stack's. The learned potential is poor for open 4f shells, so it melted Lu in place of Yb, and only the DFT relaxation tells the two apart. There Yb is trivalent, with its 4f electrons held in the core, so their levels are left out of the gap. Our DFT code has no PAW file of Eu, Gd or Yb with 4f in the core, so VASP calculated these cells. The undoped ones are our DFT code's.", "check_against_measurements": "This method missed its check: for six elements, differences between mean shifts were 0.32 V off, where 0.25 was allowed and predicting no change gives 0.44. That supports a large change's direction, and not its size. The other quantities are unchecked. No measured shift was compared for Yb.", "limits": "There is no silicon channel, gate metal or fixed charge, and the layer was put at the interface by hand. The potentials have no explicit long-range electrostatics. PET-MAD's energies favour large dipoles more than r²SCAN's do, so it probably exaggerates differences between layers. The slab's free faces can set its gap. The melt's height is fixed by an assumed volume for each oxide, which the added thickness mostly repeats.", "note": "This is one small glass. Its step scatters from glass to glass by 0.6 to 1.2 V, depending on the layer, so only the mean of many is a prediction. A state's shares are of its weight inside VASP's PAW spheres, and another division would give other shares.", "zero_of_the_shifts": "The blank only adds HfO₂ to HfO₂, which should shift nothing, yet its vacuum step lies 0.26 ± 0.05 V from that of the stack with no layer, for an unknown cause. So the zero of these shifts is unsure by about that much, and those from the blank were mostly more negative than the measured ones.", "threshold_shift_of_all_cells_V": {"mean": -0.277, "standard_error": 0.067, "cells": 126, "mean_from_the_stack_with_no_layer": -0.003}, "r2SCAN": {"vacuum_step_hafnia_less_silica_eV": -0.029, "slab_gap_eV": 3.978, "highest_filled_state_shares": {"O": 0.78, "Si": 0.01, "Hf": 0.01, "Mg": 0.0, "Yb": 0.2}, "lowest_empty_state_shares": {"O": 0.51, "Si": 0.25, "Hf": 0.02, "Mg": 0.01, "Yb": 0.2}, "threshold_shift_V": -1.267, "largest_force_left_eV_per_angstrom": 0.09, "dopants": {"Mg": {"effective_coordination_number": 4.21, "oxygen_bond_angstrom": 2.026, "share_of_its_oxygens_on_Si": 0.56, "share_of_its_oxygens_on_Hf": 0.33}, "Yb": {"effective_coordination_number": 4.89, "oxygen_bond_angstrom": 2.179, "share_of_its_oxygens_on_Si": 0.4, "share_of_its_oxygens_on_Hf": 0.56}}, "Si_O_Si_bridges": 43, "oxygens_on_one_Si": 10, "O_O_bonds": 0}, "structure_from_the_learned_potentials": {"cell_angstrom": [10.5, 10.5, 29.0], "elements": "O O Si O O O O Si O O O Si O O O Si O Si Si O O O O O O O Si O Si Si O O O Si O O Si O Si O Si O O O O Si O O Si O Si O O O O Si O O Si O O Si Si O O Si Si O Si Si O O O O Hf O O O O O O O O O Hf Hf O Hf Hf O O Hf O Hf O O O Hf O Hf Hf O O O O O O Hf Hf O O O Hf Hf O O Hf O Hf O O Hf O O O Hf O O O O Hf Hf O Hf O O O Hf O O O O Hf Hf Mg O O Yb Yb O O O O O Yb O Yb Yb Yb Mg O O O", "tags": "1000100110000110010010110010011010101111100110011111001110000100111100112212111222122212111221121121212122212211121212112222122111122211211121211111111111111111111", "positions_angstrom": [[6.809, 10.082, 9.181], [10.329, 9.98, 5.545], [3.38, 1.358, 6.248], [6.757, 5.049, 8.442], [0.952, 9.424, 9.931], [6.169, 8.656, 5.745], [4.841, 9.188, 7.927], [5.366, 7.434, 10.682], [6.221, 5.525, 13.858], [3.032, 5.545, 5.32], [8.821, 7.913, 5.621], [7.364, 7.682, 6.288], [7.902, 3.769, 6.473], [6.967, 7.718, 10.409], [2.932, 2.684, 10.369], [0.332, 0.782, 6.363], [10.494, 8.426, 7.653], [3.98, 2.224, 9.263], [10.331, 9.633, 8.742], [9.469, 2.91, 8.469], [8.969, 3.645, 10.92], [4.723, 3.605, 9.069], [4.804, 6.373, 9.566], [4.812, 0.962, 9.852], [10.488, 4.592, 6.765], [1.016, 7.548, 5.354], [10.175, 3.386, 9.84], [3.54, 8.05, 5.982], [9.413, 3.357, 6.908], [5.788, 4.449, 12.756], [8.621, 1.37, 12.46], [0.295, 0.471, 7.967], [0.497, 2.203, 10.626], [10.304, 8.426, 6.023], [4.906, 7.377, 12.188], [1.853, 0.997, 5.928], [1.31, 9.662, 11.482], [6.896, 3.232, 12.738], [1.915, 1.976, 11.369], [1.946, 2.596, 12.863], [9.531, 0.353, 13.364], [9.912, 2.078, 6.041], [6.963, 6.157, 5.985], [5.898, 4.82, 11.142], [0.736, 4.55, 9.258], [3.625, 4.202, 6.086], [1.872, 6.428, 7.485], [2.103, 8.548, 12.303], [7.59, 8.664, 9.255], [4.701, 8.962, 10.339], [5.558, 4.912, 9.562], [3.096, 6.662, 15.567], [3.558, 1.579, 7.855], [3.666, 2.724, 5.396], [4.33, 1.891, 17.707], [5.219, 10.031, 9.238], [2.43, 0.416, 11.465], [4.324, 0.111, 5.781], [2.386, 6.914, 6.002], [5.187, 4.408, 6.453], [7.48, 7.823, 7.888], [9.605, 8.253, 14.985], [4.714, 9.126, 6.326], [2.556, 3.998, 7.309], [0.125, 10.314, 12.326], [8.465, 3.005, 12.375], [3.094, 3.149, 13.98], [9.962, 1.207, 14.678], [6.7, 4.818, 6.831], [1.29, 4.928, 7.721], [4.171, 9.574, 14.382], [9.022, 9.292, 9.58], [6.403, 5.744, 23.616], [1.153, 8.498, 21.855], [2.892, 3.289, 18.379], [1.145, 5.77, 21.664], [8.035, 9.974, 18.12], [8.136, 7.444, 18.092], [8.397, 2.066, 17.643], [4.657, 8.5, 21.843], [4.656, 0.525, 21.658], [6.404, 0.494, 23.611], [8.244, 4.672, 18.1], [2.901, 5.745, 23.61], [9.906, 9.618, 22.153], [8.152, 1.781, 23.248], [4.43, 4.628, 17.842], [8.152, 7.03, 23.245], [1.084, 0.896, 19.596], [9.851, 1.982, 19.728], [1.353, 4.782, 17.931], [4.653, 1.782, 23.242], [4.652, 3.248, 21.853], [4.652, 0.725, 19.509], [3.021, 7.141, 19.43], [9.903, 8.182, 23.68], [9.575, 9.122, 16.363], [8.14, 0.87, 19.581], [6.401, 8.185, 23.667], [4.726, 5.946, 19.46], [4.653, 7.035, 23.237], [6.343, 0.379, 15.855], [6.401, 2.935, 23.677], [6.35, 4.642, 19.913], [1.149, 3.246, 21.852], [9.9, 5.741, 23.616], [8.159, 8.495, 21.855], [9.836, 8.637, 18.383], [9.898, 4.364, 22.145], [9.9, 2.933, 23.673], [4.728, 9.756, 18.033], [1.178, 2.238, 17.959], [8.174, 6.004, 19.567], [2.9, 4.366, 22.145], [9.972, 7.147, 19.804], [2.906, 8.184, 23.667], [2.68, 8.813, 18.193], [9.906, 0.492, 23.624], [9.935, 3.481, 18.123], [2.927, 4.622, 20.002], [2.901, 2.934, 23.672], [2.906, 9.617, 22.142], [8.159, 0.519, 21.667], [4.654, 5.77, 21.66], [10.035, 4.635, 19.918], [1.151, 1.781, 23.244], [2.908, 0.493, 23.609], [4.272, 3.916, 13.141], [6.372, 7.175, 19.935], [6.36, 9.88, 20.056], [4.39, 0.387, 15.943], [6.403, 4.366, 22.147], [8.15, 3.241, 21.853], [1.15, 7.032, 23.244], [6.466, 4.24, 16.075], [10.016, 4.168, 16.109], [8.15, 5.769, 21.664], [1.212, 6.058, 19.521], [5.261, 7.093, 17.633], [2.912, 9.901, 19.946], [1.149, 0.523, 21.664], [9.784, 9.912, 20.044], [6.41, 9.617, 22.142], [6.445, 8.542, 18.476], [0.259, 3.046, 14.64], [8.906, 9.465, 13.999], [2.064, 4.033, 14.884], [4.993, 5.816, 15.936], [8.151, 4.93, 15.045], [2.776, 9.651, 16.414], [3.699, 1.928, 14.82], [0.986, 9.935, 18.259], [0.641, 7.763, 14.765], [2.92, 1.928, 19.865], [1.208, 5.872, 15.971], [6.371, 1.852, 19.542], [8.36, 0.461, 16.183], [6.444, 3.402, 17.986], [4.039, 9.276, 12.413], [2.516, 8.44, 14.902], [8.713, 6.928, 15.051], [9.298, 3.782, 13.52], [1.034, 7.409, 17.788]]}, "structure_after_r2SCAN": {"cell_angstrom": [10.5, 10.5, 29.0], "elements": "O O Si O O O O Si O O O Si O O O Si O Si Si O O O O O O O Si O Si Si O O O Si O O Si O Si O Si O O O O Si O O Si O Si O O O O Si O O Si O O Si Si O O Si Si O Si Si O O O O Hf O O O O O O O O O Hf Hf O Hf Hf O O Hf O Hf O O O Hf O Hf Hf O O O O O O Hf Hf O O O Hf Hf O O Hf O Hf O O Hf O O O Hf O O O O Hf Hf O Hf O O O Hf O O O O Hf Hf Mg O O Yb Yb O O O O O Yb O Yb Yb Yb Mg O O O", "tags": "1000100110000110010010110010011010101111100110011111001110000100111100112212111222122212111221121121212122212211121212112222122111122211211121211111111111111111111", "positions_angstrom": [[6.814, 10.081, 9.175], [10.329, 9.98, 5.545], [3.38, 1.358, 6.248], [6.757, 5.049, 8.442], [0.965, 9.4, 9.924], [6.169, 8.656, 5.745], [4.841, 9.188, 7.927], [5.334, 7.43, 10.67], [6.245, 5.512, 13.759], [3.032, 5.545, 5.32], [8.821, 7.913, 5.621], [7.364, 7.682, 6.288], [7.902, 3.769, 6.473], [6.942, 7.711, 10.405], [2.908, 2.7, 10.338], [0.332, 0.782, 6.363], [10.494, 8.426, 7.653], [3.978, 2.229, 9.262], [10.331, 9.633, 8.742], [9.469, 2.91, 8.469], [8.948, 3.671, 10.903], [4.723, 3.605, 9.069], [4.782, 6.393, 9.517], [4.816, 0.968, 9.845], [10.488, 4.592, 6.765], [1.016, 7.548, 5.354], [10.158, 3.406, 9.838], [3.54, 8.05, 5.982], [9.413, 3.357, 6.908], [5.748, 4.423, 12.712], [8.568, 1.347, 12.345], [0.295, 0.471, 7.967], [0.47, 2.199, 10.583], [10.304, 8.426, 6.023], [4.858, 7.404, 12.17], [1.853, 0.997, 5.928], [1.335, 9.68, 11.473], [6.791, 3.152, 12.602], [1.883, 1.993, 11.333], [1.88, 2.644, 12.806], [9.476, 0.339, 13.261], [9.912, 2.078, 6.041], [6.963, 6.157, 5.985], [5.852, 4.868, 11.119], [0.724, 4.565, 9.252], [3.625, 4.202, 6.086], [1.872, 6.428, 7.485], [2.153, 8.633, 12.364], [7.587, 8.655, 9.264], [4.694, 8.966, 10.324], [5.538, 4.928, 9.543], [2.976, 6.647, 15.435], [3.558, 1.579, 7.855], [3.666, 2.724, 5.396], [4.215, 1.98, 17.568], [5.223, 10.033, 9.237], [2.435, 0.448, 11.417], [4.324, 0.111, 5.781], [2.386, 6.914, 6.002], [5.187, 4.408, 6.453], [7.48, 7.823, 7.888], [9.497, 8.268, 14.866], [4.714, 9.126, 6.326], [2.556, 3.998, 7.309], [0.135, 10.364, 12.264], [8.386, 2.984, 12.318], [3.046, 3.123, 13.939], [9.888, 1.196, 14.578], [6.7, 4.818, 6.831], [1.29, 4.928, 7.721], [4.237, 9.462, 14.389], [9.026, 9.274, 9.579], [6.292, 5.895, 23.447], [1.042, 8.649, 21.686], [2.783, 3.396, 18.245], [1.033, 5.921, 21.495], [7.949, 10.073, 17.995], [8.02, 7.564, 17.966], [8.285, 2.174, 17.518], [4.546, 8.651, 21.674], [4.544, 0.676, 21.489], [6.292, 0.645, 23.442], [8.152, 4.801, 17.91], [2.789, 5.896, 23.44], [9.794, 9.769, 21.984], [8.04, 1.932, 23.079], [4.319, 4.734, 17.715], [8.041, 7.181, 23.076], [0.982, 1.006, 19.442], [9.747, 2.102, 19.586], [1.235, 4.878, 17.83], [4.542, 1.934, 23.073], [4.54, 3.4, 21.684], [4.538, 0.841, 19.361], [2.912, 7.258, 19.266], [9.792, 8.334, 23.511], [9.456, 9.177, 16.219], [8.037, 0.982, 19.438], [6.29, 8.336, 23.498], [4.61, 6.075, 19.312], [4.541, 7.186, 23.068], [6.264, 0.38, 15.774], [6.289, 3.086, 23.508], [6.254, 4.78, 19.75], [1.038, 3.397, 21.683], [9.789, 5.892, 23.447], [8.048, 8.646, 21.686], [9.731, 8.741, 18.248], [9.787, 4.516, 21.976], [9.788, 3.084, 23.504], [4.591, 9.852, 17.884], [1.071, 2.348, 17.829], [8.059, 6.122, 19.404], [2.788, 4.517, 21.976], [9.859, 7.265, 19.652], [2.795, 8.335, 23.497], [2.542, 8.917, 18.045], [9.795, 0.643, 23.455], [9.83, 3.58, 18.027], [2.822, 4.751, 19.852], [2.789, 3.085, 23.503], [2.795, 9.768, 21.972], [8.047, 0.67, 21.498], [4.543, 5.921, 21.491], [9.905, 4.765, 19.773], [1.04, 1.932, 23.075], [2.796, 0.644, 23.44], [4.228, 3.919, 13.122], [6.247, 7.303, 19.778], [6.242, 9.996, 19.888], [4.315, 0.359, 15.88], [6.292, 4.517, 21.978], [8.038, 3.392, 21.684], [1.038, 7.183, 23.075], [6.318, 4.264, 15.955], [9.968, 4.208, 16.005], [8.039, 5.92, 21.494], [1.102, 6.18, 19.383], [5.159, 7.192, 17.483], [2.792, 10.032, 19.784], [1.037, 0.674, 21.494], [9.681, 10.044, 19.89], [6.298, 9.769, 21.973], [6.334, 8.653, 18.329], [0.194, 3.03, 14.603], [8.831, 9.433, 13.812], [2.045, 3.968, 14.906], [4.889, 5.881, 15.819], [8.075, 4.944, 15.051], [2.641, 9.667, 16.238], [3.648, 1.821, 14.647], [0.87, 10.042, 18.107], [0.53, 7.768, 14.654], [2.816, 2.051, 19.716], [1.092, 5.916, 15.883], [6.259, 1.95, 19.399], [8.264, 0.539, 16.087], [6.331, 3.506, 17.887], [4.117, 9.362, 12.421], [2.428, 8.417, 14.722], [8.604, 6.945, 14.976], [9.165, 3.732, 13.512], [0.922, 7.502, 17.651]]}, "run_times": ["melt and quench of 2 cells with the learned potential PET-MAD, 64 runs (163 atoms): 2,110 to 5,695 s each on 4 vCPUs (AMD EPYC, Intel Xeon).", "r²SCAN relaxation in VASP, 128 runs (163 atoms): 940 to 15,876 s each on 16 vCPUs (AMD EPYC, Intel Xeon).", "HSE06 single point in VASP, 4 runs (163 atoms): 1,570 to 2,206 s each on 16 vCPUs (AMD EPYC)."]}